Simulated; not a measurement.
{"material": "amorphous Zn₆₀In₂₄W₁₆ oxide", "family": "amorphous oxide semiconductors", "design": {"base": "Zn", "second": "W", "second_percent": 16, "third": "In", "third_percent": 24, "fourth": null, "fourth_percent": 0}, "nominal_atomic_percent": {"In": 9.84, "O": 59.02, "W": 6.56, "Zn": 24.59}, "method": "One cell of this glass, which learned potentials quenched from the melt and DFT then relaxed. One cell's values scatter about the glass's. Springs kept the hot anions from pairing. So fast a quench leaves more disorder than a real glass has, and the composition may really crystallise or unmix. VASP then calculated the cells in r²SCAN+rVV10 at one k-point, without spin. A cell counts as relaxed if no force is over 0.15 eV/Å. A learned potential proposes how the ions follow a strain or a field, and directions in which it slides are pinned. That can leave one cell's modulus a fifth too high. The moduli are Voigt's averages, an upper bound. Neighbours are counted within 1.32 times the cation's usual distance to its three nearest anions, and their means are over the cations. The mean bond length averages each kind of bond's median. The formation energy is from the elements' crystals and molecules, whose runs had their own cutoff and k-meshes, with no correction. The electrons' responses are plain r²SCAN's. The spectrum is of independent electrons on a finer mesh, with the empty bands raised by HSE06's shift. Tauc's line is fitted where α is 30,000 to 200,000 per cm, and no gap is given where it ends well below the cells' lowest transitions. The index is at 633 nm, from ε∞ in a finite field, with that spectrum's dispersion.", "check_against_measurements": {"summary": "Against measurements on dense films and bulk glasses of oxides and oxynitrides, this method's mean error, and its root-mean-square error in a change, were: density 1% low and 5% (45 cases); Young's modulus 18% low and 21% (29 cases); index 1% high and 3% (34 cases); dielectric constant κ 3% low and 37% (76 cases); Tauc gap 13% low and 23% (31 cases, and 1 with no value). Over amorphous materials of all sorts, they were 1% high and 2% for 50 bond lengths, and 1% high and 13% for 53 coordination numbers. No formation energy or thermal conductivity was compared.", "properties": {"density": {"bar": "met", "least_change_taken_as_resolved": "12%"}, "Young's modulus": {"bar": "missed, with an error in a change of 21% (23% among films), against a bar of 11% and 64% for predicting no change", "least_change_taken_as_resolved": "26%"}, "refractive index": {"bar": "missed, with an error in a change of 4.1% among films, against a bar of 3.5% and 19% for predicting no change", "least_change_taken_as_resolved": "7%"}, "dielectric constant κ": {"bar": "missed, with an error in a change of 37% (45% among films), against a bar of 15% and 90% for predicting no change", "least_change_taken_as_resolved": "57%"}, "mean bond length": {"bar": "missed, with an error in a change of 2.7% among films, against a bar of 2% and 22% for predicting no change", "least_change_taken_as_resolved": "4%"}, "mean coordination number": {"bar": "missed, with an error in a change of 13% (15% among films), against a bar of 10% and 69% for predicting no change", "least_change_taken_as_resolved": "17%"}}}, "atoms_in_the_cell": {"In": 10, "O": 58, "W": 6, "Zn": 25}, "density_g_per_cm3": 6.384, "youngs_modulus_gpa": 91.603, "mean_coordination": 4.707, "mean_bond_length_angstrom": 2.018, "formation_energy_ev_per_atom": -1.787, "bulk_modulus_gpa": 91.453, "shear_modulus_gpa": 34.358, "failures": [], "structure_from_the_learned_potential": {"cubic_cell_side_angstrom": 10.838, "positions_angstrom": {"In": [[0.462, 1.765, 0.95], [3.084, 4.477, 5.008], [8.078, 5.838, 4.507], [8.031, 8.959, 6.598], [6.482, 0.888, 7.498], [0.223, 4.779, 8.991], [6.347, 3.17, 5.116], [5.117, 0.296, 4.25], [2.783, 8.379, 4.625], [3.768, 2.751, 2.224]], "O": [[7.782, 3.908, 3.701], [4.803, 2.332, 3.939], [8.583, 5.147, 1.371], [2.35, 6.449, 5.688], [3.13, 10.254, 8.211], [2.574, 0.338, 0.038], [1.198, 5.968, 1.673], [6.918, 1.122, 5.379], [4.0, 2.724, 0.177], [6.616, 6.636, 3.034], [10.599, 3.024, 7.925], [3.268, 10.312, 3.822], [9.975, 3.083, 2.063], [5.827, 4.597, 9.295], [8.908, 8.46, 8.442], [0.101, 10.738, 1.846], [3.594, 7.389, 2.903], [6.807, 7.301, 10.534], [6.429, 9.58, 7.865], [1.366, 0.733, 6.49], [9.062, 9.744, 4.967], [8.438, 0.799, 8.109], [4.869, 9.633, 10.411], [3.215, 2.69, 6.199], [4.587, 0.42, 6.411], [6.175, 3.87, 1.715], [2.359, 8.261, 0.597], [8.049, 10.036, 0.15], [0.169, 9.091, 6.979], [10.679, 6.361, 7.42], [5.157, 0.769, 1.395], [7.156, 7.449, 5.513], [7.143, 6.326, 7.91], [2.796, 1.95, 8.701], [1.022, 3.395, 10.489], [5.469, 1.272, 9.385], [4.657, 8.414, 5.514], [6.471, 9.919, 3.247], [7.871, 1.558, 2.573], [0.043, 9.216, 9.875], [4.562, 7.151, 8.012], [2.258, 4.875, 8.515], [7.915, 4.523, 6.206], [0.886, 9.129, 4.164], [3.889, 5.912, 0.277], [10.282, 1.471, 4.729], [9.955, 6.551, 4.373], [10.356, 1.098, 10.041], [3.46, 4.72, 2.901], [7.815, 2.653, 0.146], [1.84, 1.976, 2.577], [5.175, 5.036, 5.201], [9.372, 7.883, 1.852], [6.224, 3.021, 7.299], [0.947, 4.025, 5.038], [10.19, 6.469, 9.953], [1.807, 7.762, 8.741], [8.594, 4.2, 8.99]], "W": [[8.096, 3.341, 1.856], [2.775, 6.769, 1.418], [2.998, 1.135, 7.099], [4.381, 0.5, 10.639], [0.048, 7.985, 8.338], [7.195, 4.523, 7.942]], "Zn": [[1.669, 10.677, 2.904], [9.975, 8.359, 3.695], [2.11, 9.506, 9.826], [10.224, 6.204, 1.138], [8.342, 6.81, 9.479], [7.13, 10.819, 1.659], [6.716, 9.168, 9.825], [5.212, 6.448, 9.708], [4.518, 9.102, 7.459], [0.078, 10.452, 5.416], [0.37, 2.862, 3.582], [10.822, 2.599, 6.158], [5.459, 6.683, 6.301], [9.942, 9.454, 0.88], [6.054, 8.25, 4.003], [0.436, 5.892, 5.524], [8.955, 2.253, 9.273], [5.321, 5.245, 2.915], [2.924, 3.82, 9.908], [0.907, 1.919, 9.03], [5.876, 3.251, 10.669], [9.231, 10.422, 9.384], [7.604, 6.992, 1.439], [2.818, 6.435, 7.646], [8.494, 0.736, 4.279]]}}, "structure_relaxed_by_dft": {"cubic_cell_side_angstrom": 10.778, "positions_angstrom": {"In": [[0.439, 1.752, 0.953], [3.101, 4.429, 4.973], [8.048, 5.821, 4.464], [7.99, 8.931, 6.568], [6.468, 0.888, 7.443], [0.175, 4.746, 8.929], [6.339, 3.154, 5.08], [5.077, 0.319, 4.209], [2.771, 8.329, 4.599], [3.776, 2.745, 2.188]], "O": [[7.699, 3.912, 3.64], [4.707, 2.371, 3.976], [8.489, 5.121, 1.314], [2.361, 6.408, 5.632], [3.091, 10.182, 8.187], [2.438, 0.335, 0.095], [1.155, 5.92, 1.799], [6.879, 1.103, 5.311], [3.948, 2.727, 0.141], [6.58, 6.605, 3.013], [10.594, 2.954, 7.899], [3.238, 10.274, 3.824], [9.903, 3.087, 2.054], [5.821, 4.581, 9.219], [8.876, 8.433, 8.399], [0.017, 10.715, 1.913], [3.644, 7.341, 2.908], [6.707, 7.292, 10.482], [6.378, 9.532, 7.822], [1.378, 0.765, 6.463], [9.018, 9.688, 4.937], [8.447, 0.752, 7.974], [4.751, 9.651, 10.31], [3.227, 2.73, 6.296], [4.569, 0.411, 6.375], [6.091, 3.79, 1.662], [2.352, 8.125, 0.643], [7.973, 9.993, 0.127], [0.222, 9.047, 6.951], [10.599, 6.319, 7.37], [5.024, 0.795, 1.349], [7.138, 7.429, 5.467], [7.157, 6.321, 7.844], [2.905, 1.854, 8.782], [1.001, 3.416, 10.462], [5.493, 1.287, 9.327], [4.632, 8.377, 5.506], [6.397, 9.868, 3.192], [7.795, 1.544, 2.534], [0.048, 9.13, 9.863], [4.546, 7.087, 7.983], [2.201, 4.81, 8.405], [7.932, 4.504, 6.16], [0.89, 9.07, 4.137], [3.774, 5.765, 0.231], [10.243, 1.461, 4.686], [9.933, 6.488, 4.298], [10.326, 1.072, 9.975], [3.437, 4.733, 2.838], [7.798, 2.614, 0.088], [1.841, 1.986, 2.554], [5.171, 5.016, 5.166], [9.298, 7.842, 1.841], [6.238, 3.009, 7.244], [0.984, 3.985, 5.026], [10.129, 6.448, 9.909], [1.813, 7.671, 8.728], [8.61, 4.195, 8.937]], "W": [[8.031, 3.313, 1.799], [2.765, 6.633, 1.489], [3.018, 1.126, 7.099], [4.232, 0.587, 10.508], [0.061, 7.933, 8.309], [7.199, 4.518, 7.891]], "Zn": [[1.639, 10.646, 2.906], [9.922, 8.319, 3.671], [2.11, 9.39, 9.858], [10.157, 6.151, 1.155], [8.278, 6.824, 9.466], [7.013, 10.774, 1.601], [6.599, 9.157, 9.781], [5.145, 6.385, 9.689], [4.476, 9.026, 7.447], [0.094, 10.395, 5.4], [0.37, 2.88, 3.554], [0.047, 2.543, 6.131], [5.461, 6.659, 6.268], [9.871, 9.42, 0.89], [5.989, 8.206, 3.969], [0.448, 5.853, 5.493], [8.969, 2.228, 9.134], [5.333, 5.186, 2.904], [2.895, 3.931, 9.908], [0.998, 1.904, 9.03], [5.858, 3.154, 10.512], [9.185, 10.353, 9.323], [7.542, 6.994, 1.423], [2.813, 6.374, 7.583], [8.474, 0.729, 4.215]]}}, "run_times": ["melt and quench on the learned potential PET-MAD-S 1.6 (with VASP's single points, to correct its pressure), 6 runs (99 to 103 atoms): 2,686 to 4,131 s each on 16 vCPUs (AMD EPYC).", "r²SCAN+rVV10 relaxation in VASP, 6 runs (99 to 103 atoms): 2,983 to 8,740 s each on 16 vCPUs (AMD EPYC, Intel Xeon).", "r²SCAN response to a field in VASP, 4 runs (99 to 103 atoms): 2,188 to 4,069 s each on 16 vCPUs (AMD EPYC, Intel Xeon).", "r²SCAN+rVV10 force constants in VASP, 4 runs (99 to 103 atoms): 1,949 to 4,487 s each on 16 vCPUs (AMD EPYC, Intel Xeon).", "r²SCAN+rVV10 elastic constants in VASP, 6 runs (99 to 103 atoms): 3,006 to 7,479 s each on 16 vCPUs (AMD EPYC, Intel Xeon).", "HSE06 levels in VASP, 4 runs (99 to 103 atoms): 255 to 471 s each on 16 vCPUs (AMD EPYC, Intel Xeon).", "r²SCAN optical spectrum in VASP, 4 runs (99 to 103 atoms): 1,576 to 3,649 s each on 16 vCPUs (AMD EPYC, Intel Xeon)."]}